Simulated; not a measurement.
{"step": "MoO2Br2* → MoO2Br* + Br*", "covered_by": "Al*, 16 in the cell, or 14.3 a nm²", "face": "Mo(110)", "about": "Part of a network of reactions for the thermal atomic layer deposition of Mo on itself. The slab was cut from the crystal at rev-vdW-DF2's lattice (a = 3.149 Å), and is 6.7 Å thick, with its lowest 50% of atoms held. In rev-vdW-DF2's tests of this slab with Cl, CO and an adatom, a finer k-mesh than the energies' moved an energy of adsorption by up to 0.03 eV (1.5%), a wider cell (where the site was the same) by 0.02 eV (0.8%), and more held layers by 0.02 eV (0.9%), where the percentages are of those energies' mean size. ", "method": "Plane-wave PAW DFT in our DFT code. rev-vdW-DF2 made the structures and vibrations, from starts that learned potentials proposed, and r²SCAN+rVV10, optB88-vdW and RPBE are single points on those structures. optB88-vdW is close kin to rev-vdW-DF2, so their agreement shows little. RPBE has no dispersion, so it binds large fragments too weakly, to the slab and to each other. A star marks what is adsorbed. Energies are electronic, with no zero-point energy unless they say so. PET-MAD ran with D3 dispersion. The slab is Mo64, with its lowest 32 atoms held, in a cell of 1.12 nm² by 25 Å, with a dipole correction. Its k-mesh is 2×2 shifted for structures and 3×3 for energies, which are extrapolated from a Gaussian smearing of 0.2 eV. Each energy had a search for lower electronic states. rev-vdW-DF2's also tested for a magnet, and the other methods have spin only where it found one. In a bond or a structure the slab's atoms are marked (s) and the layer's (l), and z is from the slab's highest atom under the layer alone. Atoms count as bonded within 1.22 times the sum of their covalent radii plus 0.1 Å, and hollows of different stacking aren't told apart. Wavenumbers are with the slab held still, so by the reduced mass the stretch of a bond to one of its atoms is too low, by up to about half where that atom is much the lighter. The layer is held still too, so the stretch of a heavy atom's bond to one of its light atoms can be several times too low. The layer serves as the surface. Its atoms stay near their places in the lowest arrangement found in which all touch the slab, and none of the slab's moves by over about 1.8 Å. Each energy is taken against that layer alone. Whatever the equation names is added to the whole layer. Whether such a layer would form, or last at a process's temperature, isn't tested here. Each reactant and product is at its lowest found, in a cell of its own with the whole layer.", "the_layer_alone_in_rev-vdW-DF2": {"copies_by_their_bonds": {"Al to 3 Mo": 16}, "contacts_of_bonding_length_between_copies": {"Al–Al": 48}}, "search": "The learned potential PET-MAD began 18 scans and 40 guesses with the bonds half made, and refined the lowest. DFT tried 3 of its lowest paths, and a lower one may exist. Moves between sites are taken to be faster than the step.", "known_errors": ["Against 15 barriers of small molecules on Ru, Rh, Ir and NiAl, derived from measurements (three are those of functionals that match molecular beams, one of them RPBE), the mean absolute error was 0.41 eV (46% of the mean size) in rev-vdW-DF2, 0.50 (55%) in r²SCAN+rVV10, 0.35 (39%) in optB88-vdW and 0.16 (18%) in RPBE. On average rev-vdW-DF2 put the 7 from the gas 0.56 eV (77%) too low, the 5 splittings on the surface 0.29 eV (31%) too low and the 3 recombinations 0.28 eV (22%) too high. In rev-vdW-DF2, 29 differences between them of over 0.2 eV (0.87 on average) were 58% off, and 86% had the right sign. So rev-vdW-DF2 missed our pass mark (0.2 eV and 25%, with differences under 50% off and 85% right in sign). RPBE met it. Trends between faces are barely tested. No measured case had a halogen, a precursor or a large ligand, or was on Mo or a silicide.", "In all 26 whole reactions that were checked against tabulated enthalpies (of metal halides, carbonyls and RuO₄), all four methods put the way from the gaseous precursor to the film too far uphill, by a mean 1.6 to 1.9 eV a molecule (47% to 57% of the mean size). Their spread doesn't show this error, and how it's shared among the steps is unknown.", "That check is of clean faces. Among spectators only two values were checked, water's binding among O on Ru and CO's barrier to burning among O on Rh (with 0.44 of a layer, against the measured 0.5), and the mean absolute error was 0.18 eV (20% of the mean size) in rev-vdW-DF2, 0.33 (37%) in r²SCAN+rVV10, 0.18 (21%) in optB88-vdW and 0.27 (30%) in RPBE. These are too few for a pass.", "A lower arrangement may exist. A fragment that is no step's reactant has seldom had such a start.", "Of 161 random states and tops on covered faces, a search twice as long from another seed found one lower by over 0.1 eV for 29 (18%), by 1.12 eV at most, and only a higher one for 25. It found one for 1 of the 2 that had none.", "In 14 random cases with no spin in the narrower cells, VASP's r²SCAN+rVV10 gave the saddles' heights over their two ends within 0.008 eV of this program's on average (1.0% of their mean size), and 0.04 eV at worst."], "outcome": "The top is a saddle that was converged on DFT's forces, with a negative curvature along its mode. DFT relaxations from its two sides gave the structures before and after it. Those could stop at 0.05 eV/Å, so either may be a shelf and no true minimum.", "top_above_the_reactants_eV": {"covered": {"rev-vdW-DF2": 0.18, "r²SCAN+rVV10": 0.63, "optB88-vdW": 0.17, "RPBE": 0.22, "range": "0.46 eV, 153% of their mean size (0.46 eV without RPBE)"}, "clean": {"rev-vdW-DF2": 0.26, "r²SCAN+rVV10": 0.3, "optB88-vdW": 0.25, "RPBE": 0.23}}, "top_above_the_free_molecule_eV": {"covered": {"rev-vdW-DF2": -3.56, "r²SCAN+rVV10": -4.22, "optB88-vdW": -3.76, "RPBE": -1.92, "range": "2.30 eV, 68% of their mean size (0.66 eV without RPBE)", "signs": "agree"}, "clean": {"rev-vdW-DF2": -5.18, "r²SCAN+rVV10": -5.75, "optB88-vdW": -5.12, "RPBE": -3.07}}, "rise_of_the_top_from_the_clean_face_eV": {"rev-vdW-DF2": 1.62, "r²SCAN+rVV10": 1.52, "optB88-vdW": 1.36, "RPBE": 1.15, "range": "0.47 eV, 33% of their mean size (0.26 eV without RPBE)", "signs": "agree"}, "rates": {"about": "By transition-state theory, at kT/h over the highest in free energy of the top and the two sides, with no tunnelling, diffusion or count of equivalent paths. Where two fragments meet, a constant is per site, and is to be multiplied by both coverages. The adsorbate's atoms vibrate harmonically on a rigid slab, with imaginary modes and those under 50 cm⁻¹ raised to that, which understates the entropy of what is loosely bound. They leave out the layer's own vibrations and the entropy of its arrangements. The products apart have no energy here, so no rise to them is counted.", "°C": [200, 300, 400], "forward": {"rev-vdW-DF2_zero_point_change_to_the_top_eV": -0.01, "rev-vdW-DF2_prefactor_over_the_top_at_300_°C_per_s": "3.4e+12", "log10_rate_constant_per_s": {"rev-vdW-DF2": [10.7, 11.0, 11.3], "r²SCAN+rVV10": [5.9, 7.1, 7.9], "optB88-vdW": [10.8, 11.1, 11.3], "RPBE": [10.3, 10.7, 11.0], "range": [4.9, 4.0, 3.4], "range_without_RPBE": [4.9, 4.0, 3.4]}}, "from_the_gas": {"about": "Of an ideal gas that is trapped at every collision, and then either leaves or takes this step, on 15 sites a nm².", "collisions_per_site_and_s_at_10_Pa": [4800.0, 4300.0, 4000.0], "log10_chance_per_collision": {"rev-vdW-DF2": [0.0, 0.0, 0.0], "r²SCAN+rVV10": [0.0, 0.0, 0.0], "optB88-vdW": [0.0, 0.0, 0.0], "RPBE": [0.0, 0.0, 0.0], "range": [0.0, 0.0, 0.0], "range_without_RPBE": [0.0, 0.0, 0.0]}}}, "in_rev-vdW-DF2": {"apart": {"MoO2Br2*": "Mo to 4 Al; Br to 1 Al (×2); O to 2 Al (×2)"}, "along_the_path": {"before": {"eV_against_the_top_on_the_structures_mesh": -0.1, "parting_Mo1–Br3_Å": 2.63, "bonded": "Mo to 3 Al; Br to 1 Al; O to 2 Al (×2)"}, "top": {"eV_against_the_top_on_the_structures_mesh": 0.0, "parting_Mo1–Br3_Å": 3.09, "bonded": "Mo to 3 Al; Br to 1 Al; O to 2 Al (×2)"}, "after": {"eV_against_the_top_on_the_structures_mesh": -0.2, "parting_Mo1–Br3_Å": 4.81, "bonded": "Mo to 3 Al; Br to 2 Al; O to 2 Al (×2)"}}, "at_the_top": {"bonds_to_the_slab_Å": {"Mo1–Al(l)": [2.51, 2.63, 2.69], "Br3–Al(l)": [2.54], "O4–Al(l)": [1.83, 1.89], "O5–Al(l)": [1.83, 1.86]}, "own_bonds_Å": {"Mo1–Br2": 2.42, "Mo1–Br3": 3.09, "Mo1–O4": 2.06, "Mo1–O5": 2.05}, "bader_charge_e": -3.88, "bader_charges_e": {"Mo1": 0.35, "Br2": -0.47, "Br3": -0.68, "O4": -1.53, "O5": -1.54}, "work_function_eV": {"the_layer_alone": 4.59, "with_it": 5.0}, "moment_of_the_cell_μB": 0.87, "wavenumbers_cm-1": "29i 32 39 53 103 109 134 169 274 291 348 391 438 490 573", "structure_Å": "Mo1 0.00 0.00 4.10; Br2 0.71 1.46 5.90; Br3 -2.92 0.92 4.56; O4 1.35 -1.46 3.54; O5 -1.25 -1.52 3.50; Al(l) 1.57 0.99 2.23; Al(l) -1.10 0.93 2.05; Al(l) 0.04 -1.99 2.29; Al(l) -3.86 0.75 2.21; Al(l) 2.72 -1.60 2.33; Al(l) -2.65 -1.73 2.30"}}, "doubts": ["Some of these results are doubtful; see the notes after them."], "notes_on_the_results": {"doubts": ["In rev-vdW-DF2 1 of 5 starts of MoO2Br2* didn't stay as they were. The lowest of those became MoOBr2* + O*, 0.04 eV above the given state, which may be short-lived.", "On PET-MAD 20 of 112 starts of MoO2Br2* broke up, so it may split as it lands. Its state is only the lowest that stayed whole.", "On PET-MAD 97 of 112 starts of MoO2Br2* on the clean face broke up, so it may split as it lands. Its state is only the lowest that stayed whole."]}, "run_times": ["a search for a fragment's layers with the learned potential PET-MAD (82 atoms): 610 s on 16 vCPUs (AMD EPYC).", "anneals by molecular dynamics, and relaxations with a learned potential, and not DFT (80 atoms): 119 s on one shared H100.", "relaxations with a learned potential, and not DFT (80 atoms): 1 s on one shared H100.", "rev-vdW-DF2 relaxation of a slab in our DFT code, 3 runs (80 atoms): 33 to 121 s each on 16 vCPUs (AMD EPYC, Intel Xeon).", "rev-vdW-DF2 single point on a slab in our DFT code, with a search for lower electronic states, 4 runs (80 to 85 atoms): 21 to 602 s each on 16 vCPUs (AMD EPYC, Intel Xeon).", "a search for a fragment's poses with the learned potential PET-MAD (85 atoms): 1,035 s on 16 vCPUs (Intel Xeon).", "a search for a step's saddles with the learned potential PET-MAD (85 atoms): 495 s on 16 vCPUs (AMD EPYC).", "rev-vdW-DF2 search for a saddle and its ends in our DFT code, with the learned potential PET-MAD choosing the steps (85 atoms): 1,416 s on 16 vCPUs (Intel Xeon).", "r²SCAN+rVV10 single point on a slab in our DFT code, with a search for lower electronic states, 2 runs (80 to 85 atoms): 193 to 486 s each on 16 vCPUs (AMD EPYC).", "optB88-vdW single point on a slab in our DFT code, with a search for lower electronic states, 2 runs (80 to 85 atoms): 53 to 221 s each on 16 vCPUs (AMD EPYC).", "RPBE single point on a slab in our DFT code, with a search for lower electronic states, 2 runs (80 to 85 atoms): 50 to 301 s each on 16 vCPUs (AMD EPYC).", "rev-vdW-DF2 force constants of an adsorbate by finite differences in our DFT code (85 atoms): 746 s on 16 vCPUs (AMD EPYC)."]}